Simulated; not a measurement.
{"formula": "ZrPd6Pt2", "space_group": "C2/m", "property": "plasma frequency and Fermi velocity", "method": {"name": "r²SCAN", "program": "The DFT code and BoltzTraP2 26.3.1", "known_error": "In our tests on 28 metals, its plasma frequencies missed the measured ones by 13% in the median and were mostly too high, most of all in the magnets Fe and FeSn, at 1.7 and 2.6 times the measured."}, "notes": ["BoltzTraP2 interpolated the bands from 10226 irreducible k-points. The sums over the Fermi surface are at 300 K, without spin–orbit coupling. The plasma frequency is Drude's, unscreened. All electrons are taken to have one mean free path λ, which isn't calculated. Correlations that make electrons heavier are left out."], "structure": {"cell": {"a": 8.834, "b": 3.998, "c": 8.329, "beta": 107.93}, "sites": [["Zr", "2a", 0, 0, 0], ["Pd", "4i", 0.001, 0, 0.6686], ["Pd", "4i", 0.3333, 0, 0.1151], ["Pd", "4i", 0.3337, 0, 0.4469], ["Pt", "4i", 0.3342, 0, 0.7787]], "relaxed_in": "r²SCAN", "starting_structure": "a calculated one from the Alexandria database"}, "values": {"plasma_frequency_eV": 3.56, "rms_fermi_velocity_1e5_m_per_s": 2.81, "resistivity_times_mean_free_path_1e-16_ohm_m2": 13.5, "lowest_plasma_frequency_eV": 3.21, "highest_plasma_frequency_eV": 3.98, "resistivity_times_mean_free_path_along_best_axis_1e-16_ohm_m2": 11.4, "resistivity_times_mean_free_path_along_worst_axis_1e-16_ohm_m2": 15.0}, "ground_state": {"method": "r²SCAN", "program": "dft", "energy_above_hull_meV_per_atom": 31, "magnetic_order": "none"}, "notes_on_the_results": {"notes": ["The plasma frequency is 3.98 eV at 16° from [10−1], 3.45 at 12° from [101] and 3.21 along b, with a root mean square of 3.56. On their own k-mesh, these sums have 0.95 states per eV and atom at the Fermi level.", "The resistivity times λ is 11.4 × 10⁻¹⁶ Ω m² at 7° from [10−1], 14.5 at 3° from [101] and 15.0 along b, with a harmonic mean of 13.5.", "The remaining notes are on the crystal's structure and ground state.", "The crystal lies 31 meV per atom above another structure of this formula, one built by analogy with a form of ZrPd₆Au₂, in space group P4_2/mnm."]}, "run_times": {"this_property": ["r²SCAN single point with band energies, 23 runs (9 atoms, 320 k-points): from 11 s (bands at 929 k-points) to 43 s (bands at 930 k-points) on 16 vCPUs, summing to 11 min.", "BoltzTraP2, band interpolation and Boltzmann transport, 3 runs (9 atoms, 9 bands): from 7 s (164 irreducible k-points) to 14 s (1,214 irreducible k-points) on 4 vCPUs (AMD EPYC), summing to 30 s.", "BoltzTraP2, band interpolation and Boltzmann transport, 2 runs (9 atoms, 9 bands): 34 s (3,588 irreducible k-points) and 5.1 min (10,226 irreducible k-points) on 32 vCPUs (AMD EPYC).", "Together these used 5.9 vCPU-hours."]}}